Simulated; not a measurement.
{"reaction": "W(NEt2)5 → W(NEt2)4 + NEt2", "what": "Loss of NEt2 from pentakis(diethylamido)tungsten as a radical, in the gas", "ligands": {"NEt2": "diethylamido"}, "about": "Each species is calculated as one uncharged molecule in vacuum, in its lowest form found, whatever its form in a real solid, liquid or vapour. Molecules are chosen to fill series, and some have never been made.", "series": ["Loss of NEt2 from M(NEt2)5 as a radical, in the gas", "Loss of X from WX5 as a radical, in the gas"], "method": {"program": "The DFT code, in Gaussian basis sets, with all electrons and scalar relativity (X2C).", "structures": "Shapes, conformers and spins were searched with the learned potential OrbMol-v2. The lowest few of each spin were then relaxed in PBE0-D3(BJ), which also gave the harmonic vibrations. That used x2c-TZVPPall on C and H, and the energies' basis on other atoms.", "energies": "Single points on those structures, each with a search for lower electronic states, in x2c-TZVPPall (quadruple zeta from K on) with added diffuse functions, and with no counterpoise correction. Open shells are unrestricted, and so is a singlet where that lowers it. Each species has the spin that is lowest in ωB97M-V, which is the main method. ωB97M(2) is a double hybrid. Its second-order term can fail badly for a partly filled d shell, above all in the first row.", "thermal_terms": "An ideal gas at 1 bar, of rigid rotors with PBE0-D3(BJ)'s unscaled harmonic vibrations. The entropy of modes under about 100 cm⁻¹ is damped by Grimme's formula. Only one conformer counts, so entropies and free energies of floppy molecules are rough. All the methods share these terms, and the spin–orbit shift.", "charges_and_bond_orders": "Intrinsic charges and spin populations come from the DFT code's own form of intrinsic atomic orbitals, and bond orders are Wiberg–Mayer indices in similar orbitals.", "spin_orbit_coupling": "Its shift is that of self-consistent two-component PBE0, in a triple-zeta basis with spin–orbit core potentials on heavy atoms. A light degenerate radical has its first-order lowering instead, and a free F, Cl or Br atom has its hydride's shift plus that lowering (an atom's from the DFT code's built-in PBE atom)."}, "check_against_measurements": "This reaction counts as unchecked, as the check had too few cases like it. On 30 measured transition metals' bond enthalpies (nearly all to F, Cl or methyl, and none of them to Zr or Hf), ωB97M-V is off by a mean of 18 kJ/mol (4.8%), and passes the marks that were set beforehand.", "check_of_the_search": "Of 139 random reactions that were searched again, with 2.5 times the effort and other random starts, 0 of 263 species and 2 of 32 saddles came out over 4 kJ/mol lower. The largest fall in a barrier was 41 kJ/mol (13%). The reaction enthalpies moved by a mean of 0.1 kJ/mol (0.04%). That leaves out 1 whose repeat hadn't ended.", "products_less_reactants": {"enthalpy_at_298_K_kJ_per_mol": {"ωB97M-V": 161.6, "PBE0-D3(BJ)": 155.6, "r²SCAN-D4": 166.0, "ωB97M(2)": 178.1}, "agreement": "The 4 values agree on its sign. They span 22 kJ/mol, or 14% of ωB97M-V's.", "its_parts_kJ_per_mol": {"ωB97M-V electronic energy": 180.9, "spin–orbit shift": -1.0, "PBE0-D3(BJ) zero-point energy": -24.8, "heating to 298 K": 6.6}, "PBE0-D3(BJ)_entropy_at_298_K_J_per_mol_K": 250, "ωB97M-V_Gibbs_energy_at_1_bar_kJ_per_mol": {"298 K": 87, "500 K": 41, "700 K": -4}, "D3(BJ)_dispersion's_part_of_PBE0's_value_kJ_per_mol": 60.7}, "the_broken_bond_in_PBE0-D3(BJ)": {"ligand": "NEt2", "distances_Å": {"W–N": 2.035}, "bond_order": 0.87, "relaxed_force_constant_N_per_m": 265, "ligand's_intrinsic_charge_e": -0.33, "ligand's_Bader_charge_e": -0.51, "electronic_energy_to_part_the_unrelaxed_fragments_kJ_per_mol": 370, "their_relaxation_afterwards_kJ_per_mol": {"the rest": -175, "the ligand": -20}}, "ceilings_on_the_rate": {"method": "A rough ceiling, as no path was searched: the equilibrium constant, times the rate at which the two products would rejoin if every collision of hard spheres 5 Å across did so, and at most kT/h. A barrier to rejoining, a change of spin or the need to line up makes the real rate lower, perhaps by powers of ten. It's the forward rate alone, in the high-pressure limit, so a small molecule at a reactor's pressure can be far slower, and a surface far faster. The rates aren't checked against measurements, and an error of 10 kJ/mol changes one 8-fold at 300 °C. The methods share their entropies, whose error can be tenfold too, and isn't in the spread.", "200 °C": {"log10_of_the_rate_per_s": {"ωB97M-V": 4.5, "PBE0-D3(BJ)": 5.2, "r²SCAN-D4": 4.0, "ωB97M(2)": 2.7}, "spread_across_methods_in_powers_of_ten": 2.5, "in_ωB97M-V": {"set_by": "the products' parting", "ΔH_kJ_per_mol": 161, "log10_of_the_prefactor_of_exp(−ΔH/RT)_per_s": 22.3}}, "300 °C": {"log10_of_the_rate_per_s": {"ωB97M-V": 7.4, "PBE0-D3(BJ)": 8.0, "r²SCAN-D4": 7.0, "ωB97M(2)": 5.9}, "spread_across_methods_in_powers_of_ten": 2.1, "in_ωB97M-V": {"set_by": "the products' parting", "ΔH_kJ_per_mol": 160, "log10_of_the_prefactor_of_exp(−ΔH/RT)_per_s": 22.0}}, "400 °C": {"log10_of_the_rate_per_s": {"ωB97M-V": 9.4, "PBE0-D3(BJ)": 9.9, "r²SCAN-D4": 9.1, "ωB97M(2)": 8.2}, "spread_across_methods_in_powers_of_ten": 1.7, "in_ωB97M-V": {"set_by": "the products' parting", "ΔH_kJ_per_mol": 159, "log10_of_the_prefactor_of_exp(−ΔH/RT)_per_s": 21.7}}}, "species": [{"species": "W(NEt2)5", "name": "pentakis(diethylamido)tungsten", "formula": "C20H50N5W", "spin": "doublet", "⟨S²⟩_in_ωB97M-V": 0.756, "starts_relaxed": {"by the learned potential": 104, "by DFT, until clearly higher": 1}, "in_PBE0-D3(BJ)": {"bonds_to_the_centre": [{"ligand": "NEt2", "count": 2, "distances_Å": {"W–N": 2.035}, "bond_order": 0.87, "relaxed_force_constant_N_per_m": 265, "ligand's_intrinsic_charge_e": -0.33}, {"ligand": "NEt2", "count": 1, "distances_Å": {"W–N": 1.956}, "bond_order": 1.05, "relaxed_force_constant_N_per_m": 329, "ligand's_intrinsic_charge_e": -0.21}, {"ligand": "NEt2", "count": 2, "distances_Å": {"W–N": 2.021}, "bond_order": 0.85, "relaxed_force_constant_N_per_m": 260, "ligand's_intrinsic_charge_e": -0.32}], "angles_degrees": {"N–W–N": [87, 88, 89, 91, 96, 104, 105, 151, 169]}, "centre's_charge_e": {"intrinsic": 1.47, "Bader": 2.44}, "centre's_intrinsic_spin_population": 0.92, "dipole_moment_D": 0.37, "highest_filled_level_eV": -4.1, "orbital_gap_eV": 3.21, "zero_point_energy_kJ_per_mol": 1835.3, "entropy_at_298_K_J_per_mol_K": 884, "strongest_harmonic_infrared_bands_[cm⁻¹,km/mol]": [[1042, 278], [2958, 199], [2992, 212], [3047, 275], [3127, 179]], "atoms_Å": "W 0.000 0.000 0.000; C -2.634 -2.050 -2.497; C -1.178 -1.614 -2.407; N -0.626 -1.621 -1.060; C -0.593 -2.993 -0.558; C 0.182 -3.979 -1.423; H -2.774 -3.094 -2.211; H -2.997 -1.945 -3.522; H -3.264 -1.437 -1.849; H -1.072 -0.615 -2.809; H -0.578 -2.266 -3.054; H -1.612 -3.380 -0.416; H -0.130 -2.975 0.420; H -0.323 -4.223 -2.358; H 1.173 -3.590 -1.667; H 0.313 -4.913 -0.872; C -2.168 3.251 1.349; C -0.745 2.870 0.960; N -0.366 1.506 1.309; C -0.126 1.455 2.748; C 1.284 1.874 3.135; H -2.319 3.237 2.429; H -2.890 2.565 0.905; H -2.398 4.261 1.001; H -0.054 3.569 1.452; H -0.603 3.016 -0.106; H -0.841 2.106 3.264; H -0.306 0.453 3.122; H 1.529 2.868 2.754; H 2.009 1.170 2.731; H 1.395 1.897 4.222; C 3.810 1.640 0.245; C 2.581 1.434 -0.627; N 1.905 0.167 -0.407; C 2.699 -1.010 -0.710; C 2.920 -1.216 -2.201; H 3.565 1.528 1.301; H 4.203 2.647 0.092; H 4.609 0.939 0.003; H 2.881 1.552 -1.678; H 1.863 2.228 -0.421; H 2.182 -1.880 -0.309; H 3.668 -0.965 -0.197; H 1.960 -1.313 -2.711; H 3.499 -2.125 -2.380; H 3.466 -0.385 -2.651; C -2.235 -1.229 1.927; C -0.873 -1.724 2.373; N 0.248 -1.189 1.616; C 1.499 -1.527 2.273; C 1.860 -3.009 2.288; H -2.323 -0.147 2.032; H -3.015 -1.695 2.533; H -2.428 -1.489 0.883; H -0.738 -1.487 3.441; H -0.877 -2.822 2.329; H 2.301 -0.968 1.793; H 1.459 -1.177 3.317; H 2.820 -3.149 2.791; H 1.121 -3.608 2.821; H 1.952 -3.409 1.276; C -2.761 1.441 -2.925; C -2.045 1.525 -1.582; N -0.635 1.150 -1.529; C 0.123 1.644 -2.664; C 0.244 3.160 -2.744; H -3.814 1.684 -2.771; H -2.714 0.451 -3.375; H -2.366 2.160 -3.644; H -2.581 0.900 -0.857; H -2.177 2.555 -1.226; H 1.114 1.199 -2.630; H -0.327 1.286 -3.600; H 0.805 3.447 -3.637; H 0.766 3.563 -1.875; H -0.733 3.644 -2.800"}}, {"species": "W(NEt2)4", "name": "tetrakis(diethylamido)tungsten", "formula": "C16H40N4W", "spin": "singlet", "spins_tried": ["singlet", "triplet"], "starts_relaxed": {"by the learned potential": 182, "by DFT, until clearly higher": 4}, "in_PBE0-D3(BJ)": {"bonds_to_the_centre": [{"ligand": "NEt2", "count": 3, "distances_Å": {"W–N": 1.942}, "bond_order": 1.02, "relaxed_force_constant_N_per_m": 369, "ligand's_intrinsic_charge_e": -0.28}, {"ligand": "NEt2", "count": 1, "distances_Å": {"W–N": 1.953}, "bond_order": 0.99, "relaxed_force_constant_N_per_m": 354, "ligand's_intrinsic_charge_e": -0.3}], "angles_degrees": {"N–W–N": [105, 107, 109, 110, 117]}, "centre's_charge_e": {"intrinsic": 1.12, "Bader": 2.05}, "dipole_moment_D": 0.09, "highest_filled_level_eV": -3.34, "orbital_gap_eV": 3.1, "zero_point_energy_kJ_per_mol": 1457.9, "entropy_at_298_K_J_per_mol_K": 797, "strongest_harmonic_infrared_bands_[cm⁻¹,km/mol]": [[1037, 144], [2993, 227], [3005, 138], [3048, 243], [3122, 323]], "atoms_Å": "W 0.000 0.000 0.000; C -2.250 2.457 -2.105; C -2.017 0.961 -1.952; N -0.630 0.573 -1.746; C 0.269 0.949 -2.827; C -0.002 0.205 -4.125; H -3.321 2.669 -2.151; H -1.799 2.853 -3.017; H -1.828 2.999 -1.257; H -2.585 0.601 -1.088; H -2.437 0.437 -2.822; H 1.288 0.736 -2.496; H 0.231 2.030 -3.021; H 0.027 -0.875 -3.963; H 0.748 0.460 -4.876; H -0.981 0.454 -4.540; C 2.034 -3.264 -0.866; C 2.000 -1.803 -1.291; N 1.726 -0.858 -0.215; C 2.719 -0.879 0.853; C 4.107 -0.443 0.411; H 2.136 -3.911 -1.740; H 2.872 -3.479 -0.200; H 1.113 -3.534 -0.345; H 1.224 -1.667 -2.047; H 2.946 -1.548 -1.787; H 2.365 -0.203 1.636; H 2.784 -1.874 1.314; H 4.550 -1.145 -0.298; H 4.777 -0.378 1.271; H 4.068 0.538 -0.068; C -2.238 -1.050 3.219; C -0.961 -1.317 2.437; N -1.126 -1.251 0.990; C -1.819 -2.426 0.486; C -1.874 -2.514 -1.023; H -2.040 -1.068 4.294; H -3.002 -1.800 3.012; H -2.647 -0.071 2.965; H -0.206 -0.581 2.730; H -0.562 -2.303 2.723; H -1.327 -3.330 0.881; H -2.845 -2.451 0.875; H -2.417 -1.674 -1.454; H -0.875 -2.525 -1.463; H -2.377 -3.436 -1.320; C 1.139 3.674 -0.081; C 1.339 2.527 0.901; N 0.198 1.633 1.037; C -0.949 2.239 1.700; C -0.757 2.446 3.195; H 2.049 4.273 -0.157; H 0.333 4.342 0.227; H 0.897 3.289 -1.073; H 2.190 1.925 0.573; H 1.617 2.934 1.883; H -1.214 3.199 1.236; H -1.810 1.581 1.542; H -1.665 2.854 3.644; H 0.055 3.143 3.404; H -0.526 1.501 3.690"}}, {"species": "NEt2", "name": "diethylaminyl radical", "formula": "C4H10N", "smiles": "CC[N]CC", "spin": "doublet", "⟨S²⟩_in_ωB97M-V": 0.754}], "run_times": ["search over shapes, conformers and spins, with the learned potential OrbMol-v2, 3 runs (15 to 76 atoms): 29 to 4,507 s each on 4 vCPUs (AMD EPYC).", "PBE0-D3(BJ) relaxations and vibrations, in the DFT code (76 atoms): 172 s on one H200.", "single points in four functionals, with PBE0's charges and bond orders, in the DFT code (76 atoms): 88 s on one H200.", "PBE0-D3(BJ) relaxations and vibrations, in the DFT code (61 atoms): 2,705 s on 32 vCPUs (AMD EPYC).", "single points in four functionals, with PBE0's charges and bond orders, in the DFT code (61 atoms): 1,823 s on 32 vCPUs (AMD EPYC).", "PBE0-D3(BJ) relaxations and vibrations, in the DFT code (15 atoms): 48 s on 4 vCPUs (AMD EPYC).", "single points in four functionals, with PBE0's charges and bond orders, in the DFT code (15 atoms): 64 s on 4 vCPUs (AMD EPYC).", "PBE0 single points without and with spin–orbit coupling, in the DFT code, 2 runs (61 to 76 atoms): 108 to 995 s each on 32 vCPUs (AMD EPYC, Intel Xeon).", "PBE0 single points without and with spin–orbit coupling, in the DFT code (15 atoms): 57 s on 4 vCPUs (AMD EPYC).", "PBE0-D3(BJ) single points of the two unrelaxed fragments, in the DFT code (61 atoms): 119 s on 32 vCPUs (AMD EPYC)."]}